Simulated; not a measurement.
{"formula": "MgSn2O3", "space_group": "Pnma", "property": "point defect", "of": {"defect": "Sn vacancy", "site": ["Sn", "4c", 0.3571, 0.25, 0.8326]}, "method": {"name": "HSE06 supercell at one k-point, with the atoms held where r²SCAN left them after a search in PBEsol, and corrected for its size", "program": "VASP 6.6.1, with our DFT code for the band gap and the permittivities, and pydefect 0.10.1 for the correction"}, "notes": ["At a charge of 0 or above, the vacancy's holes can bond the anions around it in many ways. So further starting structures brought those anions together, or moved one towards the empty site. The most promising new structures, if any, were also relaxed in r²SCAN, and count where it finds them clearly lower. A still lower one isn't ruled out.", "A shallow level's depth isn't the hybrid's own, since the model takes its mass and permittivity from the study in r²SCAN.", "The remaining notes are on the crystal's structure and ground state.", "The gap in r²SCAN is typically 20 to 30% too narrow, by our tests."], "caution": "Some of these results are doubtful; see the notes after them.", "structure": {"cell": {"a": 6.298, "b": 3.62, "c": 16.485}, "sites": [["Mg", "4c", 0.2205, 0.25, 0.1681], ["Sn", "4c", 0.2677, 0.25, 0.5037], ["Sn", "4c", 0.3571, 0.25, 0.8326], ["O", "4c", 0.0409, 0.25, 0.2675], ["O", "4c", 0.088, 0.25, 0.0513], ["O", "4c", 0.1771, 0.25, 0.6346]], "relaxed_in": "r²SCAN", "starting_structure": "a calculated one from the Open Quantum Materials Database"}, "values": {"host_band_gap_eV": 1.62, "stable_charges": [0, -1, -2], "transition_levels": [{"charges": "0/-1", "above_valence_band_eV": 0.04, "below_conduction_band_eV": 1.59, "kind": "shallow acceptor"}, {"charges": "-1/-2", "above_valence_band_eV": 0.15, "below_conduction_band_eV": 1.47, "kind": "shallow acceptor"}]}, "ground_state": {"method": "r²SCAN", "program": "our DFT code", "energy_above_hull_meV_per_atom": 101, "magnetic_order": "none"}, "notes_on_the_results": {"notes": ["Charges from +2 to −2 were calculated, in a supercell of 96 atoms whose images lie 9.6 Å apart. There, at one mean-value k-point, away from Γ, VASP relaxed 21 defect structures with PBEsol, and then, with r²SCAN, the best at each charge that the defect held. A relaxation stops, often at its first step in the second functional, once it is predicted to gain under 4 meV more in the first or 8 meV in the second, and that gain is counted. One that runs out of steps may have up to 50 meV left. The size correction (after Kumagai and Oba) uses a static permittivity of 12 to 20 by axis. Of two sites it is on the one that is lowest at a charge of −2, by 0.75 eV in PBEsol. Its other charges were started only there, and on another site its levels may differ.", "VASP then ran HSE06 on two of the defect's structures and on the perfect cell, with the atoms held. Those are the states that were stable in r²SCAN or might become so, and the hybrid hasn't tested any other charge. The valence-band top is the perfect cell's highest level, moved by r²SCAN's step from its k-point to the true top, and the gap of 1.6 eV is HSE06's by our DFT code. These values leave out spin–orbit coupling, which hardly changes the ground state's gap.", "As the Fermi level rises through the gap, the defect's charge goes from 0 to −1, then −2. (0/−1) is shallow: no deeper state of its hole was found, and a hydrogen-like model with a calculated band mass of 0.69 free-electron masses binds it by roughly 0.038 eV. (−1/−2) is shallow: no deeper state of its hole was found, and a hydrogen-like model with a calculated band mass of 0.69 free-electron masses binds it by roughly 0.15 eV. No positive state was found to be stable in the gap.", "Counting from the valence-band top, the study from r²SCAN's energies, in the same gap, has (0/−1) shallow, about 0.038 eV from the valence-band top by a hydrogen-like model; (−1/−2) shallow, about 0.15 eV from the valence-band top by a hydrogen-like model.", "At a charge of −2, its 3 nearest O (at first 2.09 to 2.20 Å away) move by 0.2 to 0.5 Å outwards.", "In HSE06 some of the charge is in a band at a charge of −1, so that state is left out.", "These further numbers aren't settled. A state at a charge of −1 isn't counted, since some of the charge is in a band. If it is counted, then by HSE06's own states, at −1 and −2, (−1/−2) lies 0.17 eV above the valence-band top. The energy of so spread a hole depends on the cell. At its one k-point, the perfect crystal's highest filled level lies 0.36 eV below the valence-band top, and the hole gains up to 0.09 eV by exchange with itself."], "on_the_method": {"known_error": "This sort of defect wasn't checked systematically, but donors' levels deeper than 0.1 eV were 0.3 eV from measured ones on average, and anion vacancies' 0.5 eV."}}, "run_times": {"this_property": ["Our DFT code, r²SCAN single point (24 atoms, 30 k-points): 14 s on 4 vCPUs (AMD EPYC).", "Our DFT code, HSE06 single point with band energies (24 atoms, 64 k-points, bands at 1 k-point): 2.7 min on 32 vCPUs (AMD EPYC).", "Our DFT code, r²SCAN single point with band energies (24 atoms, 64 k-points, bands at 4 k-points): 30 s on 4 vCPUs (AMD EPYC).", "Our DFT code, r²SCAN DFPT Γ-point phonons, permittivity and Born charges with their ground state (24 atoms, 48 k-points, 231-point k-mesh for the density and further k-points of its own for the field's response): 4.8 min on 16 vCPUs (AMD EPYC).", "pydefect, finite-size charge corrections, 18 runs: 2 to 4 s each on 4 vCPUs, summing to 44 s.", "Its runs, timed or not, include those on the perfect crystal, and the semilocal search for the defect's structures."]}}